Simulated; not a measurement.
{"formula": "C14H34N4O4", "space_group": "P-1", "property": "orbital make-up of the electronic states", "method": {"name": "r²SCAN+rVV10, with Löwdin's projections of the states", "program": "our DFT code", "known_error": "In our tests on 61 crystals, our DFT code and VASP agreed within 0.05 eV on a centre and 1 point on a share nine times in ten, but another choice of orbitals often changes a share by 10 to 60% of itself, and typically moves a centre by 0.1 eV, or by 0.3 for an early metal's d and 0.7 for a metal's p."}, "notes": ["Our DFT code projects the states on free atoms' orbitals, made orthogonal by Löwdin's method, and our own script averages over energy, so counts and shares are approximate.", "A shell's centre is the mean energy of the middle 80% of its filled states, over all its element's atoms, and its marks are the means around their 10% and 90% points. Its count includes its share of the bonds, so a formally empty shell has one too.", "What a shell has below the lowest energy that is counted, as in the 2s bands of N, O and F, is left out, so its count can be short.", "Energies are from the valence-band top, and states are counted down to −12 eV. A shell may have gaps between its marks, so its centre is a mean and needn't be a level. Weight in a distant band can pull a mark far out, and the centre too.", "The shares of the highest filled and the lowest empty state are means over any states that are degenerate with them. Those within 0.3 eV can differ, since a flatter band nearby can outweigh that state.", "The rest of the states lies in shells that aren't named, such as most elements' outer s, or in no orbital, as between the atoms.", "The remaining notes are on the crystal's structure and ground state.", "In a crystal of molecules, the gap in r²SCAN+rVV10 was typically 35 to 45% narrower than by G₀W₀ in our tests."], "structure": {"cell": {"a": 5.107, "b": 7.276, "c": 11.873, "alpha": 86.36, "beta": 80.02, "gamma": 76.03}, "sites": [["C", "2i", 0.0243, 0.3595, 0.1373], ["C", "2i", 0.0624, 0.9135, 0.9631], ["C", "2i", 0.1124, 0.631, 0.2375], ["C", "2i", 0.1487, 0.1859, 0.064], ["C", "2i", 0.2367, 0.4595, 0.1624], ["C", "2i", 0.3273, 0.7255, 0.2645], ["C", "2i", 0.4194, 0.7643, 0.5782], ["H", "2i", -0.0001, 0.5872, 0.3178], ["H", "2i", 0.0364, 0.2654, 0.8047], ["H", "2i", 0.0873, 0.6829, 0.7818], ["H", "2i", 0.1276, 0.5409, 0.9056], ["H", "2i", 0.1783, 0.9549, 0.8827], ["H", "2i", 0.2127, 0.8129, 1.0062], ["H", "2i", 0.1916, 0.8206, 0.419], ["H", "2i", 0.1672, 0.9962, 0.6541], ["H", "2i", 0.1605, 0.2857, 0.431], ["H", "2i", 0.2653, 0.2273, 0.9838], ["H", "2i", 0.2984, 0.0861, 0.1078], ["H", "2i", 0.2844, 0.4545, 0.4921], ["H", "2i", 0.3482, 0.5033, 0.0816], ["H", "2i", 0.3896, 0.3589, 0.2041], ["H", "2i", 0.4267, 0.7856, 0.1866], ["H", "2i", 0.4862, 0.6216, 0.3011], ["H", "2i", 0.5173, 0.9832, 0.6507], ["O", "2i", 0.2116, 0.8788, 0.3418], ["O", "2i", 0.2274, 0.7037, 0.5497], ["N", "2i", 0.3193, 0.3277, 0.4537], ["N", "2i", 0.3651, 0.921, 0.6399]], "relaxed_in": "r²SCAN+rVV10", "starting_structure": "a measured one from the Crystallography Open Database"}, "values": {"filled_shells": {"C 2p": {"electrons_per_atom": 2.9, "centre_eV": -3.88, "lower_mark_eV": -7.9, "upper_mark_eV": -1.3}, "H 1s": {"electrons_per_atom": 0.7, "centre_eV": -4.62, "lower_mark_eV": -9.1, "upper_mark_eV": -1.4}, "O 2p": {"electrons_per_atom": 4.8, "centre_eV": -2.83, "lower_mark_eV": -7.3, "upper_mark_eV": -0.4}, "N 2p": {"electrons_per_atom": 4.2, "centre_eV": -4.48, "lower_mark_eV": -8.8, "upper_mark_eV": -0.1}}, "shares_within_0.3_eV_of_the_valence_band_top_percent": {"N 2p": 79, "O 2p": 13, "C 2p": 6, "H 1s": 1, "the rest": 1}, "shares_within_0.3_eV_of_the_conduction_band_bottom_percent": {"C 2p": 38, "H 1s": 17, "N 2p": 15, "O 2p": 7, "the rest": 21}, "shares_of_the_highest_filled_state_percent": {"N 2p": 82, "O 2p": 9, "C 2p": 6, "H 1s": 1, "the rest": 1}, "shares_of_the_lowest_empty_state_percent": {"C 2p": 42, "N 2p": 16, "H 1s": 13, "O 2p": 8, "the rest": 21}}, "ground_state": {"method": "r²SCAN+rVV10", "program": "our DFT code", "energy_above_hull_meV_per_atom": 57, "magnetic_order": "none"}, "notes_on_the_results": {"notes": ["The remaining notes are on the crystal's structure and ground state.", "Its volume ends 9% smaller than in the measured structure from which it began. The calculation leaves out thermal and zero-point expansion."]}, "run_times": {"this_property": ["Our DFT code, r²SCAN+rVV10 single point with density of states (56 atoms, 60 k-points, 480-point k-mesh for the density of states): 2.0 min on 16 vCPUs (Intel Xeon)."]}}